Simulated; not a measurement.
{"formula": "Y4GaSbTe2", "space_group": "P2/m", "property": "electric field gradients and quadrupole couplings", "method": {"name": "r²SCAN+rVV10", "program": "dft", "known_error": "In our tests on 74 crystals, 83 quadrupole couplings of various elements lay typically 10% from the measured ones, and within 25% four times in five, though small ones can be far off."}, "notes": ["The gradients are for atoms at rest. Vzz is the tensor's principal value of largest size. A coupling is the size of eQVzz/h, for the isotope's tabulated quadrupole moment Q (Stone, IAEA, INDC(NDS)-0833, 2021). A site's number counts its element's sites in the structure's order.", "Spin–orbit coupling is left out, which can move the gradients at and beside Sb and Te. In our tests it moved some heavy elements' by next to nothing, and Bi's in Bi₂Se₃ by over half."], "caution": "Some of these results are doubtful; see the notes after them.", "values": {"sites": {"Y1": {"Vzz_1e21_V_per_m2": -1.18, "asymmetry": 0.14}, "Y2": {"Vzz_1e21_V_per_m2": 0.8, "asymmetry": 0.54}, "Ga": {"Vzz_1e21_V_per_m2": 4.75, "asymmetry": 0.11, "isotope": "69Ga", "quadrupole_coupling_size_MHz": 19.6, "highest_NQR_line_MHz": 9.84}, "Sb": {"Vzz_1e21_V_per_m2": 2.06, "asymmetry": 0.01, "Vzz_axis": "at 49° to its shortest bond (to Y)", "isotope": "121Sb", "quadrupole_coupling_size_MHz": 27.1, "highest_NQR_line_MHz": 8.13}, "Te1": {"Vzz_1e21_V_per_m2": -2.09, "asymmetry": 0.5}, "Te2": {"Vzz_1e21_V_per_m2": 3.77, "asymmetry": 0.31}}}, "structure": {"cell": {"a": 7.517, "b": 4.247, "c": 7.557, "beta": 108.71}, "sites": [["Y", "2m", 0.2432, 0, 0.7697], ["Y", "2n", 0.2342, 0.5, 0.2293], ["Ga", "1a", 0, 0, 0], ["Sb", "1e", 0.5, 0.5, 0], ["Te", "1f", 0, 0.5, 0.5], ["Te", "1g", 0.5, 0, 0.5]], "relaxed_in": "r²SCAN+rVV10", "starting_structure": "a calculated one from the Alexandria database"}, "ground_state": {"method": "r²SCAN+rVV10", "program": "dft", "energy_above_hull_meV_per_atom": 27, "magnetic_order": "none"}, "notes_on_the_results": {"notes": ["By Löwdin's projections, Sb's p orbital along the axis of Vzz holds 1.34 electrons, and the two across it 1.32 each on average. These counts move charge from anions to cations, so they compare only between sites with like neighbours, and to about 0.03 electron. In our tests an imbalance of under 0.2 electron followed the gradient poorly.", "At Y1, Y2, Ga, Te1 and Te2, a coarser mesh of k-points may change the gradient by up to a quarter, or by 0.04 × 10²¹ V/m² where it is small."]}, "run_times": {"this_property": ["r²SCAN+rVV10 single point with electric field gradients, 2 runs (8 atoms): 17 s (864 k-points) and 38 s (1,760 k-points) on 16 vCPUs (AMD EPYC).", "r²SCAN+rVV10 single point (8 atoms, 384 k-points): 17 s on 16 vCPUs (AMD EPYC).", "Together these used 19 vCPU-minutes."]}}